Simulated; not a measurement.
{"step": "CF3C(O)2CHC(CF3)O* → hfac* + O*", "abbreviations": {"hfac": "hexafluoroacetylacetonate, C5HO2F6"}, "face": "Ru(0001)", "about": "Part of a network of reactions for the thermal atomic layer deposition of Ru on itself. The slab was cut from the crystal at rev-vdW-DF2's lattice (a = 2.711, c = 4.276 Å), and is 6.4 Å thick, with its lowest 50% of atoms held. In rev-vdW-DF2's tests of this slab with Cl, CO and an adatom, a finer k-mesh than the energies' moved an energy of adsorption by up to 0.01 eV (0.5%), a wider cell (where the site was the same) by 0.01 eV (0.6%), and more held layers by 0.07 eV (3.3%), where the percentages are of those energies' mean size.", "method": "Plane-wave PAW DFT in our DFT code. rev-vdW-DF2 made the structures and vibrations, from starts that learned potentials proposed, and r²SCAN+rVV10, optB88-vdW and RPBE are single points on those structures. optB88-vdW is close kin to rev-vdW-DF2, so their agreement shows little, and RPBE has no dispersion, so it binds large fragments too weakly. A star marks what is adsorbed. Each fragment is alone in its cell on a clean face, where a film that grows is crowded and rough. Energies are electronic, with no zero-point energy unless they say so. The slab is Ru100, with its lowest 50 atoms held, in a cell of 1.59 nm² by 25 Å, with a dipole correction. Its k-mesh is 2×2 shifted for structures and 3×3 shifted for energies, which are extrapolated from a Gaussian smearing of 0.2 eV. Each energy had a search for lower electronic states. rev-vdW-DF2's also tested for a magnet, and the other methods have spin only where it found one. Wavenumbers are with the slab held still, so by the reduced mass the stretch of a bond to one of its atoms is too low, by up to about half where that atom is much the lighter. Reactants and products are each at their lowest found, and apart, from runs that aren't among those timed here. Atoms count as bonded within 1.22 times the sum of their covalent radii plus 0.1 Å, and hollows of different stacking aren't told apart.", "search": "The learned potential PET-MAD began 18 scans and 40 guesses with the bonds half made, and refined the lowest, which it also tried at 24 other places. Another learned potential climbed from 32 copies of the lowest tops. DFT tried 2 of the lowest paths, and a lower one may exist. Moves between sites and conformers are taken to be faster than the step. One calculator jumped between all these structures, which is the likely cause of any warning on its trajectory's energy.", "known_errors": ["Against 15 barriers of small molecules on Ru, Rh, Ir and NiAl, derived from measurements (three are those of functionals that match molecular beams, one of them RPBE), the mean absolute error was 0.41 eV (46% of the mean size) in rev-vdW-DF2, 0.50 (55%) in r²SCAN+rVV10, 0.35 (39%) in optB88-vdW and 0.16 (18%) in RPBE. On average rev-vdW-DF2 put the 7 from the gas 0.56 eV (77%) too low, the 5 splittings on the surface 0.29 eV (31%) too low and the 3 recombinations 0.28 eV (22%) too high. In rev-vdW-DF2, 29 differences between them of over 0.2 eV (0.87 on average) were 58% off, and 86% had the right sign. So rev-vdW-DF2 missed our pass mark (0.2 eV and 25%, with differences under 50% off and 85% right in sign). RPBE met it. Trends between faces are barely tested. No measured case had a halogen, a precursor or a large ligand, or was on Mo or a silicide.", "A random 162 steps were searched again on PET-MAD alone, about three times as hard and from another seed. In rev-vdW-DF2 its top was over 0.1 eV lower (about 14% of a typical barrier) in 24, and that much higher in 11. Only 10 of the lower ones were converged saddles that lead to the products, and those were at most 0.5 eV lower.", "As a test of the program alone, VASP made r²SCAN+rVV10 single points on the same structures for 1099 steps of smaller fragments without spin. Its barriers differed from our DFT code's by a mean 0.004 eV (0.6% of their mean size), and by at most 0.03."], "outcome": "The top is a saddle that was converged on DFT's forces, with a negative curvature along its mode. DFT relaxations from its two sides gave the structures before and after it. Those could stop at 0.05 eV/Å, so either may be a shelf and no true minimum.", "top_above_the_reactants_eV": {"rev-vdW-DF2": 0.25, "r²SCAN+rVV10": 0.35, "optB88-vdW": 0.25, "RPBE": 0.3, "range": "0.10 eV, 35% of their mean size (0.10 eV without RPBE)"}, "reaction_energy_eV": {"rev-vdW-DF2": -1.22, "r²SCAN+rVV10": -1.33, "optB88-vdW": -1.18, "RPBE": -0.98, "range": "0.35 eV, 30% of their mean size (0.15 eV without RPBE)", "signs": "agree"}, "rates": {"about": "By transition-state theory, at kT/h over the highest in free energy of the top and the two sides, with no tunnelling, diffusion or count of equivalent paths. Where two fragments meet, a constant is per site, and is to be multiplied by both coverages. The adsorbate's atoms vibrate harmonically on a rigid slab, with imaginary modes and those under 50 cm⁻¹ raised to that, which understates the entropy of what is loosely bound.", "°C": [200, 300, 400], "forward": {"rev-vdW-DF2_zero_point_change_to_the_top_eV": -0.05, "rev-vdW-DF2_prefactor_over_the_top_at_300_°C_per_s": "5.4e+12", "log10_rate_constant_per_s": {"rev-vdW-DF2": [10.6, 11.0, 11.3], "r²SCAN+rVV10": [9.4, 10.1, 10.5], "optB88-vdW": [10.5, 11.0, 11.3], "RPBE": [10.0, 10.5, 10.9], "range": [1.2, 0.9, 0.8], "range_without_RPBE": [1.2, 0.9, 0.8]}}, "backward": {"rev-vdW-DF2_zero_point_change_to_the_top_eV": -0.02, "rev-vdW-DF2_prefactor_over_the_top_at_300_°C_per_s": "5.9e+12", "log10_rate_constant_per_s": {"rev-vdW-DF2": [-2.7, 0.0, 2.0], "r²SCAN+rVV10": [-5.0, -1.9, 0.3], "optB88-vdW": [-2.3, 0.4, 2.2], "RPBE": [-0.7, 1.7, 3.4], "range": [4.3, 3.6, 3.1], "range_without_RPBE": [2.7, 2.3, 1.9]}}}, "in_rev-vdW-DF2": {"apart": {"CF3C(O)2CHC(CF3)O*": "O to 1 Ru (×2); C to 1 Ru (×2); O to 2 Ru", "O*": "O to 3 Ru", "hfac*": "O to 2 Ru (×2); C to 1 Ru (×2); C to 2 Ru"}, "along_the_path": {"before": {"eV_against_the_top_on_the_structures_mesh": -0.04, "parting_C5–O7_Å": 1.52, "bonded": "O to 2 Ru (×2); C to 1 Ru (×2); O to 1 Ru"}, "top": {"eV_against_the_top_on_the_structures_mesh": 0.0, "parting_C5–O7_Å": 1.72, "bonded": "O to 2 Ru (×2); C to 1 Ru (×2); O to 1 Ru"}, "after": {"eV_against_the_top_on_the_structures_mesh": -0.51, "parting_C5–O7_Å": 2.61, "bonded": "O to 2 Ru; C to 1 Ru (×2); O to 1 Ru; O to 3 Ru"}}, "at_the_top": {"bonds_to_the_slab_Å": {"O1–Ru(s)": [2.14, 2.26], "C2–Ru(s)": [2.11], "C3–Ru(s)": [2.18], "O6–Ru(s)": [2.05], "O7–Ru(s)": [2.05, 2.06]}, "own_bonds_Å": {"O1–C2": 1.41, "C2–C3": 1.5, "C3–C5": 1.52, "C5–O6": 1.3, "C5–O7": 1.72, "C5–C8": 1.55, "C8–F9": 1.35, "C8–F10": 1.34, "C8–F11": 1.35, "C2–C12": 1.53, "C12–F13": 1.35, "C12–F14": 1.35, "C12–F15": 1.37}, "bader_charge_e": -1.83, "bader_charges_e": {"O1": -0.94, "C2": 0.37, "C3": -0.14, "C5": 0.94, "O6": -1.06, "O7": -0.83, "C8": 1.78, "F9": -0.63, "F10": -0.62, "F11": -0.62, "C12": 1.73, "F13": -0.64, "F14": -0.61, "F15": -0.64}, "work_function_eV": {"clean": 5.29, "with_it": 5.72}, "d_band_centre_of_the_bonded_atoms_when_clean_eV": -1.46, "largest_move_of_a_slab_atom_Å": 0.15, "wavenumbers_cm-1": "283i 48 56 62 63 69 93 132 156 186 200 228 244 300 325 342 374 404 465 466 484 489 502 509 542 571 607 678 684 695 750 810 932 968 981 1029 1074 1103 1113 1129 1200 1205 1260 1319 2970", "structure_Å": "O1 0.00 0.00 1.74; C2 -0.16 -1.39 1.95; C3 -1.62 -1.73 2.10; H4 -2.17 -0.93 2.62; C5 -2.12 -3.11 2.47; O6 -1.50 -4.17 2.04; O7 -3.59 -2.98 1.58; C8 -2.68 -3.29 3.90; F9 -3.46 -2.25 4.27; F10 -3.41 -4.42 3.99; F11 -1.67 -3.38 4.79; C12 0.82 -1.84 3.04; F13 0.86 -3.18 3.18; F14 0.51 -1.30 4.24; F15 2.10 -1.43 2.75; Ru(s) 1.45 0.43 0.05; Ru(s) -1.17 0.46 0.00; Ru(s) 0.17 -1.94 -0.05; Ru(s) -2.58 -1.89 0.15; Ru(s) -1.17 -4.30 0.03; Ru(s) -3.94 -4.26 0.02"}}, "notes": ["Whatever has over nine atoms other than H is in a wider cell than the rest. Each energy is taken against its own cell's clean slab."], "run_times": ["a search for a fragment's poses with the learned potential PET-MAD (115 atoms): 979 s on 16 vCPUs (AMD EPYC).", "a search for a step's saddles with the learned potential PET-MAD (115 atoms): 880 s on 16 vCPUs (Intel Xeon).", "rev-vdW-DF2 search for a saddle and its ends in our DFT code, with the learned potential PET-MAD choosing the steps (115 atoms): 893 s on 16 vCPUs (AMD EPYC).", "rev-vdW-DF2 relaxation of a slab in our DFT code (100 atoms): 82 s on 16 vCPUs (AMD EPYC).", "rev-vdW-DF2 single point on a slab in our DFT code, with a search for lower electronic states, 2 runs (100 atoms): 47 to 779 s each on 16 vCPUs (AMD EPYC).", "r²SCAN+rVV10 single point on a slab in our DFT code, with a search for lower electronic states, 2 runs (100 to 115 atoms): 266 to 410 s each on 16 vCPUs (AMD EPYC).", "optB88-vdW single point on a slab in our DFT code, with a search for lower electronic states, 2 runs (100 to 115 atoms): 78 to 160 s each on 16 vCPUs (AMD EPYC).", "RPBE single point on a slab in our DFT code, with a search for lower electronic states, 2 runs (100 to 115 atoms): 54 to 124 s each on 16 vCPUs (AMD EPYC, Intel Xeon).", "searches for saddles and their ends with a learned potential, and not DFT (115 atoms): 25 s on one shared H100.", "a run of our DFT code that needed more memory (115 atoms): 996 s on 16 vCPUs (AMD EPYC).", "rev-vdW-DF2 single point on a slab in our DFT code, with a search for lower electronic states (115 atoms): 428 s on 32 vCPUs (AMD EPYC).", "rev-vdW-DF2 force constants of an adsorbate by finite differences in our DFT code, 3 runs (115 atoms): 1,105 to 1,325 s each on 16 vCPUs (AMD EPYC)."]}